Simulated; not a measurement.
{"formula": "C32H34N4O6", "space_group": "P-1", "property": "orbital make-up of the electronic states", "method": {"name": "r²SCAN+rVV10, with Löwdin's projections of the states", "program": "our DFT code", "known_error": "In our tests on 61 crystals, our DFT code and VASP agreed within 0.05 eV on a centre and 1 point on a share nine times in ten, but another choice of orbitals often changes a share by 10 to 60% of itself, and typically moves a centre by 0.1 eV, or by 0.3 for an early metal's d and 0.7 for a metal's p."}, "notes": ["Our DFT code projects the states on free atoms' orbitals, made orthogonal by Löwdin's method, and our own script averages over energy, so counts and shares are approximate.", "A shell's centre is the mean energy of the middle 80% of its filled states, over all its element's atoms, and its marks are the means around their 10% and 90% points. Its count includes its share of the bonds, so a formally empty shell has one too.", "What a shell has below the lowest energy that is counted, as in the 2s bands of N, O and F, is left out, so its count can be short.", "Energies are from the valence-band top, and states are counted down to −12 eV. A shell may have gaps between its marks, so its centre is a mean and needn't be a level. Weight in a distant band can pull a mark far out, and the centre too.", "The shares of the highest filled and the lowest empty state are means over any states that are degenerate with them. Those within 0.3 eV can differ, since a flatter band nearby can outweigh that state.", "The rest of the states lies in shells that aren't named, such as most elements' outer s, or in no orbital, as between the atoms."], "caution": "The crystal's structure or ground state is in some doubt; see the notes after the results.", "structure": {"cell": {"a": 6.849, "b": 6.975, "c": 15.209, "alpha": 77.68, "beta": 82.96, "gamma": 70.93}, "sites": [["C", "2i", 0.0055, 0.1166, 0.3457], ["C", "2i", 0.026, 0.3058, 0.8506], ["C", "2i", 0.0309, 0.7053, 0.5322], ["C", "2i", 0.0289, 0.6536, 0.2377], ["C", "2i", 0.0732, 0.725, 0.983], ["C", "2i", 0.0919, 0.147, 0.418], ["C", "2i", 0.125, 0.6787, 0.0781], ["C", "2i", 0.1918, 0.1454, 0.1189], ["C", "2i", 0.1935, 0.7617, 0.6759], ["C", "2i", 0.229, 0.5929, 0.558], ["C", "2i", 0.2377, 0.5942, 0.2569], ["C", "2i", 0.3033, 0.0245, 0.4389], ["C", "2i", 0.3327, 0.6186, 0.0979], ["C", "2i", 0.3895, 0.5761, 0.1858], ["C", "2i", 0.4242, 0.0837, 0.1177], ["C", "2i", 0.4963, 0.0254, 0.2132], ["H", "2i", 0.0262, 0.3189, 0.5264], ["H", "2i", 0.0877, 0.3337, 0.7069], ["H", "2i", 0.0925, 0.0003, 0.3065], ["H", "2i", 0.1189, 0.2766, 0.1529], ["H", "2i", 0.1328, 0.0184, 0.1522], ["H", "2i", 0.187, 0.2621, 0.8652], ["H", "2i", 0.2609, 0.7783, 0.7336], ["H", "2i", 0.3262, 0.4755, 0.521], ["H", "2i", 0.3376, 1.0022, 0.7878], ["H", "2i", 0.3797, 0.8963, 0.4035], ["H", "2i", 0.4194, 0.1497, 0.2509], ["H", "2i", 0.4517, 0.606, 0.0438], ["H", "2i", 0.4393, 0.4988, 0.3495], ["H", "2i", 0.4771, 0.212, 0.0812], ["H", "2i", 0.4633, 0.8853, 0.2499], ["H", "2i", 0.4928, 0.955, 0.0818], ["H", "2i", 0.4482, 0.4697, 0.801], ["O", "2i", 0.1318, 0.2034, 0.0268], ["O", "2i", 0.2001, 0.7032, 0.9194], ["O", "2i", 0.2845, 0.5587, 0.3433], ["N", "2i", 0.3097, 0.6181, 0.6292], ["N", "2i", 0.4, 0.067, 0.4958]], "relaxed_in": "r²SCAN+rVV10", "starting_structure": "a measured one from the Crystallography Open Database"}, "values": {"filled_shells": {"C 2p": {"electrons_per_atom": 2.8, "centre_eV": -4.9, "lower_mark_eV": -9.3, "upper_mark_eV": -1.3}, "H 1s": {"electrons_per_atom": 0.7, "centre_eV": -5.46, "lower_mark_eV": -9.7, "upper_mark_eV": -2.3}, "O 2p": {"electrons_per_atom": 4.5, "centre_eV": -3.85, "lower_mark_eV": -8.1, "upper_mark_eV": -0.7}, "N 2p": {"electrons_per_atom": 3.4, "centre_eV": -4.2, "lower_mark_eV": -9.3, "upper_mark_eV": -0.9}}, "shares_within_0.3_eV_of_the_valence_band_top_percent": {"C 2p": 67, "O 2p": 30, "H 1s": 1, "N 2p": 1, "the rest": 1}, "shares_within_0.3_eV_of_the_conduction_band_bottom_percent": {"C 2p": 67, "N 2p": 30, "the rest": 2}, "shares_of_the_highest_filled_state_percent": {"C 2p": 68, "O 2p": 31, "H 1s": 1, "the rest": 1}, "shares_of_the_lowest_empty_state_percent": {"C 2p": 67, "N 2p": 30, "the rest": 3}}, "ground_state": {"method": "r²SCAN+rVV10", "program": "our DFT code", "energy_above_hull_meV_per_atom": 197, "magnetic_order": "none"}, "notes_on_the_results": {"notes": ["The remaining notes are on the crystal's structure and ground state.", "Its volume ends 9% smaller than in the measured structure from which it began. The calculation leaves out thermal and zero-point expansion.", "In our tests on crystals of molecules, so narrow a gap in r²SCAN+rVV10 was typically 25 to 40% narrower than HSE06's, which may itself be too narrow."]}, "run_times": {"this_property": ["Our DFT code, r²SCAN+rVV10 single point with density of states (76 atoms, 48 k-points, 324-point k-mesh for the density of states): 3.5 min on 16 vCPUs (AMD EPYC)."]}}